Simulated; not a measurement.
{"fragment": "MoCp2Cl2", "formula": "MoC10H10Cl2", "covered_by": "H*, 20 in the cell, or 11.4 a nm²", "abbreviations": {"Cp": "cyclopentadienyl, C5H5"}, "face": "Mo(110)", "about": "Part of a network of reactions for the thermal atomic layer deposition of Mo on itself. The slab was cut from the crystal at rev-vdW-DF2's lattice (a = 3.149 Å), and is 6.7 Å thick, with its lowest 50% of atoms held. In rev-vdW-DF2's tests of this slab with Cl, CO and an adatom, a finer k-mesh than the energies' moved an energy of adsorption by up to 0.03 eV (1.5%), a wider cell (where the site was the same) by 0.02 eV (0.8%), and more held layers by 0.02 eV (0.9%), where the percentages are of those energies' mean size. ", "method": "Plane-wave PAW DFT in our DFT code. rev-vdW-DF2 made the structures and vibrations, from starts that learned potentials proposed, and r²SCAN+rVV10, optB88-vdW and RPBE are single points on those structures. optB88-vdW is close kin to rev-vdW-DF2, so their agreement shows little. RPBE has no dispersion, so it binds large fragments too weakly, to the slab and to each other. A star marks what is adsorbed. Energies are electronic, with no zero-point energy unless they say so. PET-MAD ran with D3 dispersion. The slab is Mo100, with its lowest 50 atoms held, in a cell of 1.75 nm² by 27.5 Å, with a dipole correction. Its k-mesh is 2×2 shifted for structures and 3×3 for energies, which are extrapolated from a Gaussian smearing of 0.2 eV. Each energy had a search for lower electronic states. rev-vdW-DF2's also tested for a magnet, and the other methods have spin only where it found one. In a bond or a structure the slab's atoms are marked (s) and the layer's (l), and z is from the slab's highest atom under the layer alone. Atoms count as bonded within 1.22 times the sum of their covalent radii plus 0.1 Å, and hollows of different stacking aren't told apart. Wavenumbers are with the slab held still, so by the reduced mass the stretch of a bond to one of its atoms is too low, by up to about half where that atom is much the lighter. The layer is held still too, so the stretch of a heavy atom's bond to one of its light atoms can be several times too low. The layer's copies are spectators, and whatever the equation names is added to them. Every structure has that same count, which stay whole on the slab but are arranged anew, and its energy is taken against the layer alone, as its own search arranged it, which needn't be the lowest way. What is added can squeeze the spectators into the rest of a small cell, which can cost more than on a wide face at this coverage. Only a metal atom that is added, bare or in a complex, may bond to spectators, and not if one of its ligands is their like. Any other bond to one counts as another species, and so as another step. Whether such a layer would form, or last at a process's temperature, isn't tested here.", "the_layer_alone_in_rev-vdW-DF2": {"copies_by_their_bonds": {"H to 3 Mo": 20}}, "known_errors": ["Against 9 binding energies of H, O and small molecules on Ru, Rh and Ir, derived from measurements, the mean absolute error was 0.33 eV (29% of the mean size) in rev-vdW-DF2, 0.49 (43%) in r²SCAN+rVV10, 0.33 (29%) in optB88-vdW and 0.29 (25%) in RPBE. In rev-vdW-DF2, all of them were too strong. RPBE's error is mostly that of NH₃ and two alkanes, which it binds too weakly or not at all. In rev-vdW-DF2, 7 differences between them of over 0.2 eV (0.61 on average) were 25% off, and 100% had the right sign. So rev-vdW-DF2 missed our pass mark (0.2 eV and 25%, with differences under 50% off and 85% right in sign). Trends between faces are barely tested. No measured case had a halogen, a precursor or a large ligand, or was on Mo or a compound.", "In all 26 whole reactions that were checked against tabulated enthalpies (of metal halides, carbonyls and RuO₄), all four methods put the way from the gaseous precursor to the film too far uphill, by a mean 1.6 to 1.9 eV a molecule (47% to 57% of the mean size). Their spread doesn't show this error, and how it's shared among the steps is unknown.", "That check is of clean faces. Among spectators only two values were checked, water's binding among O on Ru and CO's barrier to burning among O on Rh (with 0.44 of a layer, against the measured 0.5), and the mean absolute error was 0.18 eV (20% of the mean size) in rev-vdW-DF2, 0.33 (37%) in r²SCAN+rVV10, 0.18 (21%) in optB88-vdW and 0.27 (30%) in RPBE. These are too few for a pass.", "A lower arrangement may exist. A fragment that is no step's reactant has seldom had such a start.", "Of 161 random states and tops on covered faces, a search twice as long from another seed found one lower by over 0.1 eV for 29 (18%), by 1.12 eV at most, and only a higher one for 25. It found one for 1 of the 2 that had none.", "In 14 random cases with no spin in the narrower cells, VASP's r²SCAN+rVV10 gave the saddles' heights over their two ends within 0.008 eV of this program's on average (1.0% of their mean size), and 0.04 eV at worst."], "search": "The learned potential PET-MAD relaxed 56 starts, and then 32 changes to the lowest. The starts brought the free molecule down onto the layer or into a hole in it, or took its poses from the clean face, so a lower form may lie behind a barrier. One more had DFT's state on the clean face, held while the spectators settled. Another learned potential relaxed the lowest again. DFT relaxed 6 of the proposed structures.", "reaction": "MoCp2Cl2(g) → MoCp2Cl2*", "its_energy_eV": {"covered": {"rev-vdW-DF2": -2.32, "r²SCAN+rVV10": -2.53, "optB88-vdW": -2.38, "RPBE": -0.62, "range": "1.91 eV, 97% of their mean size (0.21 eV without RPBE)", "signs": "agree"}, "clean": {"rev-vdW-DF2": -3.28, "r²SCAN+rVV10": -3.61, "optB88-vdW": -3.09, "RPBE": -0.93}}, "rise_from_the_clean_face_eV": {"rev-vdW-DF2": 0.95, "r²SCAN+rVV10": 1.08, "optB88-vdW": 0.71, "RPBE": 0.3, "range": "0.78 eV, 103% of their mean size (0.37 eV without RPBE)", "signs": "agree"}, "in_rev-vdW-DF2": {"bonded": "Cl to 2 Mo (×2)", "bonded_on_the_clean_face": "Mo to 1 Mo; C to 2 Mo (×2); C to 1 Mo (×3); H to 1 Mo; Cl to 2 Mo; Cl to 1 Mo", "bonds_to_the_slab_Å": {"Cl22–Mo(s)": [2.51, 2.87], "Cl23–Mo(s)": [2.52, 2.57]}, "own_bonds_Å": {"Mo1–C2": 2.3, "Mo1–C4": 2.24, "C2–C4": 1.44, "Mo1–C6": 2.28, "C4–C6": 1.44, "Mo1–C8": 2.35, "C6–C8": 1.43, "Mo1–C10": 2.4, "C2–C10": 1.42, "C8–C10": 1.42, "Mo1–C12": 2.37, "Mo1–C14": 2.32, "C12–C14": 1.43, "Mo1–C16": 2.27, "C14–C16": 1.43, "Mo1–C18": 2.25, "C16–C18": 1.43, "Mo1–C20": 2.31, "C12–C20": 1.41, "C18–C20": 1.44, "Mo1–Cl22": 2.57, "Mo1–Cl23": 2.76}, "bader_charge_e": -0.4, "bader_charges_e": {"Mo1": 1.32, "C2": -0.13, "C4": -0.13, "C6": -0.14, "C8": -0.12, "C10": -0.1, "C12": -0.1, "C14": -0.14, "C16": -0.13, "C18": -0.13, "C20": -0.13, "Cl22": -0.6, "Cl23": -0.6}, "work_function_eV": {"the_layer_alone": 4.84, "with_it": 3.4}, "wavenumbers_cm-1": "33 36 51 55 61 67 82 104 121 165 179 197 202 227 230 306 326 333 344 358 405 566 574 583 585 769 777 797 799 810 817 818 820 842 858 886 896 905 918 976 978 1002 1007 1040 1044 1051 1054 1103 1105 1242 1244 1336 1339 1353 1355 1396 1400 1415 1419 3077 3119 3136 3138 3144 3147 3149 3153 3159 3166", "to_the_nearest_spectators_Å": ["H9–H(l) 2.38", "H15–H(l) 2.39", "H13–H(l) 2.67"], "structure_Å": "Mo1 0.00 0.00 4.21; C2 1.98 -0.25 5.35; H3 2.55 0.59 5.74; C4 0.91 -0.96 6.02; H5 0.55 -0.76 7.02; C6 0.46 -2.02 5.16; H7 -0.30 -2.76 5.39; C8 1.27 -1.96 3.99; H9 1.17 -2.61 3.11; C10 2.21 -0.91 4.12; H11 2.94 -0.63 3.36; C12 -2.19 0.91 4.12; H13 -2.96 0.49 3.49; C14 -1.24 1.89 3.72; H15 -1.20 2.36 2.73; C16 -0.35 2.16 4.81; H17 0.43 2.91 4.83; C18 -0.77 1.30 5.88; H19 -0.33 1.29 6.88; C20 -1.89 0.51 5.45; H21 -2.43 -0.22 6.04; Cl22 -1.14 -1.25 2.28; Cl23 1.30 1.15 2.07; Mo(s) -0.49 -2.87 0.00; Mo(s) -1.42 -0.33 -0.04; Mo(s) 1.37 -0.27 -0.07; Mo(s) 0.40 2.25 -0.01; H(l) 0.80 -3.78 1.08; H(l) -1.94 3.90 1.06; H(l) -3.71 1.33 1.06"}, "notes": ["MoCp2Cl2* is bound differently on the clean face (Mo to 1 Mo; C to 2 Mo (×2); C to 1 Mo (×3); H to 1 Mo; Cl to 2 Mo; Cl to 1 Mo), so the two faces' values are of unlike states."], "doubts": ["Some of these results are doubtful; see the notes after them."], "notes_on_the_results": {"doubts": ["In rev-vdW-DF2 1 of 6 starts of MoCp2Cl2* didn't stay as they were. The lowest of those became MoH(cyclo[CCHCHCHCH])CpCl2*, 0.47 eV below the given state, which may be short-lived.", "In rev-vdW-DF2 1 of 5 starts of MoCp2Cl2* on the clean face didn't stay as they were. The lowest of those became Mo(cyclo[CCHCHCHCH])CpCl* + Cl* + H*, 3.15 eV below the given state, which may be short-lived.", "On PET-MAD 28 of 64 starts of MoCp2Cl2* on the clean face broke up, so it may split as it lands. Its state is only the lowest that stayed whole."]}, "run_times": ["a search for a fragment's layers with the learned potential PET-MAD (142 atoms): 2,122 s on 16 vCPUs (AMD EPYC).", "anneals by molecular dynamics, and relaxations with a learned potential, and not DFT (120 atoms): 104 s on one shared H100.", "relaxations with a learned potential, and not DFT, 2 runs (120 to 143 atoms): 1 to 3 s each on one shared H100.", "rev-vdW-DF2 relaxation of a slab in our DFT code, 10 runs (120 to 143 atoms): 72 to 9,449 s each on 16 vCPUs (AMD EPYC, Intel Xeon).", "rev-vdW-DF2 single point on a slab in our DFT code, with a search for lower electronic states, 3 runs (120 atoms): 57 to 734 s each on 16 vCPUs (AMD EPYC).", "a search for a fragment's poses with the learned potential PET-MAD (123 atoms): 696 s on 16 vCPUs (AMD EPYC).", "a search for a fragment's poses among spectators with the learned potential PET-MAD (143 atoms): 732 s on 16 vCPUs (Intel Xeon).", "a search for spectators' places around a held fragment with the learned potential PET-MAD (143 atoms): 191 s on 16 vCPUs (Intel Xeon).", "r²SCAN+rVV10 single point on a slab in our DFT code, with a search for lower electronic states, 2 runs (120 to 143 atoms): 262 to 403 s each on 16 vCPUs (AMD EPYC).", "optB88-vdW single point on a slab in our DFT code, with a search for lower electronic states, 2 runs (120 to 143 atoms): 132 to 255 s each on 16 vCPUs (AMD EPYC, Intel Xeon).", "RPBE single point on a slab in our DFT code, with a search for lower electronic states, 2 runs (120 to 143 atoms): 77 to 208 s each on 16 vCPUs (AMD EPYC, Intel Xeon).", "a run of our DFT code that needed more memory (143 atoms): 762 s on 16 vCPUs (Intel Xeon).", "rev-vdW-DF2 single point on a slab in our DFT code, with a search for lower electronic states (143 atoms): 616 s on 32 vCPUs (AMD EPYC).", "rev-vdW-DF2 force constants of an adsorbate by finite differences in our DFT code, 4 runs (143 atoms): 1,506 to 2,422 s each on 16 vCPUs (AMD EPYC, Intel Xeon)."]}